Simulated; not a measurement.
{"material": "ZrO2 with Y on 6.25% of the cation sites and compensating vacancies on 1.56% of the O sites, as a (111) film at +3% biaxial strain", "wanted": "its permittivity, stiffness and piezoelectric constants", "series": ["Fluorite oxides with 2 Y on cation sites and 1 anion vacancy, in a cell of 32 formula units, as a (111) film at +3% strain: the host changes", "ZrO2 with 2 X on cation sites and 1 anion vacancy, in a cell of 32 formula units, as a (111) film at +3% strain: the element X changes", "ZrO2 with 2 Y on cation sites and 1 anion vacancy, in a cell of 32 formula units, as a (111) film: the strain changes"], "method": "Plane-wave PAW DFT in our DFT code, at 0 K, in a neutral periodic cell of 32 formula units, Zr30Y2O63, with a smooth cutoff centred at 570 eV (510 in HSE06). Structures were searched with the learned potential PET-MAD, and relaxed on the forces of r²SCAN+rVV10. The cations are in one fixed quasi-random arrangement. Vacancies and guest anions are on the lowest sites that a search of each stress-free phase found. The search for the tetragonal phase leans against forms in which Hf and Zr lose their eighth bond, so such a form can lie lower. The film is a bulk cell with no surfaces, whose plane is held at this strain from the same composition's stress-free polar phase (positive is tensile). It can stretch and shear out of that plane. The other phases are clamped to that plane, each in the lowest of the orientations that fit it best. One that wasn't found may last in an orientation that fits less well. Values in r²SCAN, PBEsol and LDA are each relaxed again in that functional, on its own lattice. Gaps are between the last filled and the first empty level on four k-points that include Γ, after a search for lower electronic states, and HSE06's are on the r²SCAN+rVV10 structures. Optical permittivities and Born charges are by perturbation theory, on k-points that our DFT code refines. The ions' harmonic response, the stiffness and the Berry phases are by finite differences on the k-point (¼, ¼, ¼).", "definitions": "Permittivities are relative and at fixed strain, stiffnesses are at fixed field, and piezoelectric constants are the proper ones. All are those of one domain, with no part from moving walls, hopping defects or a change of phase. Axes 1, 2 and 3 are x, y and z, which lie along or near each cell's a, b and c. In the polar phase a is the long axis, and c points along the polarisation as counted from the fluorite structure. The tetragonal phase has a cell like the fluorite's, and its fourfold axis is that of its largest shift, which is usually a. d33f is along the normal of the film, with the plane across it clamped. A mean is a third of the trace. Stiffnesses are the slopes of the stress in the strained state, and C13 is that of σ3. The effective polar frequency is that at which one vibration with all the Born charges' strength would give the ions' part of the permittivity. The shifts are means along axis 3, for a field or a strain along it, and linearity is tested only there. Coordinations are Hoppe's effective ones.", "known_errors": ["Mean errors of r²SCAN+rVV10 against measurements at room temperature, with marks that were set beforehand: monoclinic and polar fluorites' static permittivity, 17% on 4 values (mark 25%); bulk yttria-stabilised zirconia's static permittivity, 21% on 4 values (mark 20%) and 44% on 1 change with doping, which misses; doped tetragonal and cubic films' static permittivity, 41% on 6 values (mark 25%), which misses; yttria-stabilised zirconia's optical permittivity, 9% on 1 value (mark 10%).", "For HfO2 and its alloys alone, the sizes were off by these amounts: static permittivity −31 to +145% (8 values).", "For ZrO2 and its alloys alone, the sizes were off by these amounts: static permittivity −11 to +27% (6 values); optical permittivity +9% (1 value).", "Laboratories differ by up to about half on these permittivities. Stiffnesses, piezoelectric constants, strained films and uncompensated vacancies weren't checked against measurements.", "Against denser k-meshes, in one or two doped cells, the semilocal permittivities, stiffnesses and e33 moved by 0.2% at most, and the shears' e by under 2%, but the one k-point splits tetragonal HfO2's two equal principal values by up to 6%.", "In 16 polar cells VASP, along our DFT code's patterns of shifts, differed on average by 2.9% in the ions' part of ε33, 3.7% in e33 and 0.6% in C33.", "In 3 doped hafnias, the standard deviation between two or three quasi-random arrangements was 0 to 2% in the monoclinic phase's mean static permittivity, 1 to 5% in the polar one's, 18 to 39% in the tetragonal one's and 7 to 43% in e33.", "In 5 doped zirconias, the standard deviation between two or three quasi-random arrangements was 0 to 1% in the monoclinic phase's mean static permittivity, 1 to 10% in the polar one's, 2 to 7% in the tetragonal one's and 3 to 32% in e33."], "doubts": ["Some of these results are doubtful; see the notes after them."], "phases": {"polar orthorhombic (Pca2₁)": {"not_found": "It relaxed to a structure nearer to the tetragonal phase. It ended 0.25 Å rms from the pure tetragonal phase, with 0 atoms over 0.7 Å from its sites, and 19% of the way to the monoclinic phase."}, "tetragonal (P4₂/nmc)": {"orientation": "It has its fourfold axis at about 55° to the film's normal.", "mean_static_permittivity": {"r²SCAN+rVV10": 44.0, "r²SCAN": 31.4, "PBEsol": 48.8, "LDA": 42.2}, "static_permittivity_normal_to_the_film": {"r²SCAN+rVV10": 25.9, "r²SCAN": 27.0, "PBEsol": 28.5, "LDA": 24.9}, "static_permittivity's_principal_values": {"r²SCAN+rVV10": [20.7, 36.8, 74.4], "r²SCAN": [19.8, 32.0, 42.5], "PBEsol": [22.0, 41.9, 82.5], "LDA": [21.8, 36.9, 67.9]}, "mean_optical_permittivity": {"r²SCAN+rVV10": 4.93, "r²SCAN": 4.87, "PBEsol": 5.37, "LDA": 5.37}, "gap_eV": {"r²SCAN+rVV10": 4.42, "r²SCAN": 4.34, "PBEsol": 3.89, "LDA": 3.9, "HSE06": 5.55}, "lattice_constants_A": {"r²SCAN+rVV10": [5.271, 5.149, 5.156], "r²SCAN": [5.29, 5.186, 5.155], "PBEsol": [5.252, 5.138, 5.144], "LDA": [5.201, 5.1, 5.106]}, "share_of_Hf_and_Zr_with_eight_bonds_of_those_that_vacancies_allow": {"r²SCAN+rVV10": 0.27, "r²SCAN": 0.11, "PBEsol": 0.27, "LDA": 0.3}, "what_explains_them_in_r²SCAN+rVV10": {"angles_deg": [92.1, 93.1, 92.8], "volume_per_cation_site_A3": 34.87, "density_g_per_cm3": 5.837, "by_element": {"Y": {"coordination": 7.4, "bond_A": 2.33, "bader_charge_e": 2.27, "mean_born_charge_e": 4.0, "shift_against_O_pm_per_MV_per_cm": 2.03}, "Zr": {"coordination": 6.3, "bond_A": 2.144, "bader_charge_e": 2.69, "mean_born_charge_e": 5.32, "shift_against_O_pm_per_MV_per_cm": 2.09}, "O": {"coordination": 3.2, "bond_A": 2.153, "bader_charge_e": -1.35, "mean_born_charge_e": -2.66}}, "mean_stress_in_the_plane_GPa": 4.7, "anions'_mean_tetragonal_shift_along_a_b_c_A": [0.29, 0.01, 0.03], "vacancies'_and_guest_anions'_sites": [{"what": "anion vacancy", "bonded_sites": ["Zr", "Zr", "Zr", "Zr"], "nearest_dopant_A": 4.1}], "effective_polar_frequency_per_cm": 212, "ions'_part_of_the_permittivity_33": {"linear": 46.2, "between fields of ±1 MV/cm": 48.2}}}, "monoclinic (P2₁/c)": {"orientation": "It has its long axis (when stress-free) at about 55° to the film's normal, its twofold axis at about 55° to the film's normal and the normal within its obtuse angle.", "mean_static_permittivity": {"r²SCAN+rVV10": 20.9, "r²SCAN": 21.3, "PBEsol": 21.8, "LDA": 20.5}, "static_permittivity_normal_to_the_film": {"r²SCAN+rVV10": 20.9, "r²SCAN": 21.3, "PBEsol": 21.7, "LDA": 20.4}, "static_permittivity's_principal_values": {"r²SCAN+rVV10": [17.7, 21.9, 23.2], "r²SCAN": [17.8, 22.3, 23.9], "PBEsol": [18.1, 23.0, 24.3], "LDA": [17.3, 21.6, 22.6]}, "mean_optical_permittivity": {"r²SCAN+rVV10": 4.9, "r²SCAN": 4.87, "PBEsol": 5.33, "LDA": 5.32}, "gap_eV": {"r²SCAN+rVV10": 4.1, "r²SCAN": 4.2, "PBEsol": 3.66, "LDA": 3.59, "HSE06": 5.22}, "lattice_constants_A": {"r²SCAN+rVV10": [5.183, 5.367, 5.03], "r²SCAN": [5.204, 5.375, 5.043], "PBEsol": [5.17, 5.358, 5.013], "LDA": [5.121, 5.325, 4.975]}, "what_explains_them_in_r²SCAN+rVV10": {"angles_deg": [91.0, 95.7, 91.3], "volume_per_cation_site_A3": 34.79, "density_g_per_cm3": 5.851, "by_element": {"Y": {"coordination": 6.8, "bond_A": 2.273, "bader_charge_e": 2.24, "mean_born_charge_e": 3.95, "shift_against_O_pm_per_MV_per_cm": 0.51}, "Zr": {"coordination": 6.6, "bond_A": 2.14, "bader_charge_e": 2.68, "mean_born_charge_e": 5.28, "shift_against_O_pm_per_MV_per_cm": 0.65}, "O": {"coordination": 3.4, "bond_A": 2.143, "bader_charge_e": -1.35, "mean_born_charge_e": -2.64}}, "mean_stress_in_the_plane_GPa": 0.3, "vacancies'_and_guest_anions'_sites": [{"what": "anion vacancy", "bonded_sites": ["Zr", "Zr", "Zr"], "nearest_dopant_A": 3.5}], "effective_polar_frequency_per_cm": 333, "ions'_part_of_the_permittivity_33": {"linear": 17.3, "between fields of ±1 MV/cm": 17.3}}}}, "changes": {"from": "ZrO2 with Y on 6.25% of the cation sites and compensating vacancies on 1.56% of the O sites, as a (111) film at 0% biaxial strain", "the tetragonal phase's static permittivity normal to the film, with its fourfold axis at about 55° to the film's normal": {"r²SCAN+rVV10": -13.7, "r²SCAN": -16.2, "PBEsol": -12.7, "LDA": -9.6, "methods_agree_on_the_sign": "yes"}}, "r²SCAN+rVV10_structure_of_the_tetragonal_phase": {"cell_A": [[10.538, -0.167, -0.224], [-0.339, 10.29, -0.224], [-0.339, -0.167, 10.306]], "fractional_positions": {"Y": "0.9984 0.0045 0.9989; 0.2543 0.4996 0.2512", "Zr": "0.0047 0.9974 0.5009; 0.0049 0.2485 0.2484; 0.9985 0.2543 0.7498; 0.9948 0.5052 0.9979; 0.0061 0.4971 0.4928; 0.0118 0.7521 0.2525; 0.9900 0.7619 0.7500; 0.2433 0.0148 0.2634; 0.2472 0.0041 0.7517; 0.2348 0.2585 0.9958; 0.2438 0.2568 0.4991; 0.2500 0.4980 0.7465; 0.2282 0.7416 0.9839; 0.2519 0.7490 0.4952; 0.5056 0.0174 0.0049; 0.5073 0.0096 0.5085; 0.4901 0.2547 0.2643; 0.4875 0.2625 0.7728; 0.5069 0.5204 0.0073; 0.5144 0.5098 0.5109; 0.5090 0.7487 0.2732; 0.4832 0.7622 0.7741; 0.7317 0.9930 0.2442; 0.7351 0.9819 0.7491; 0.7590 0.2425 0.9838; 0.7612 0.2332 0.4857; 0.7388 0.4836 0.2491; 0.7420 0.4803 0.7453; 0.7578 0.7412 0.9887; 0.7719 0.7338 0.4845", "O": "0.1495 0.1291 0.1280; 0.1039 0.1214 0.3678; 0.1651 0.1155 0.6145; 0.1058 0.1330 0.8610; 0.0859 0.3717 0.1175; 0.1418 0.3739 0.3815; 0.0943 0.3733 0.6238; 0.1419 0.3864 0.8763; 0.1491 0.6144 0.1051; 0.1092 0.6289 0.3660; 0.1711 0.6091 0.6058; 0.0967 0.6303 0.8585; 0.1392 0.8682 0.1354; 0.1525 0.8818 0.3884; 0.0924 0.8771 0.6295; 0.1367 0.8781 0.8740; 0.3994 0.0812 0.1559; 0.3555 0.1311 0.4005; 0.4164 0.1007 0.6551; 0.3532 0.1299 0.8959; 0.3401 0.3361 0.1493; 0.3997 0.3755 0.3977; 0.3378 0.3501 0.6539; 0.3913 0.3815 0.8983; 0.4028 0.6373 0.1313; 0.3742 0.6360 0.3966; 0.4212 0.6033 0.6511; 0.3476 0.6277 0.8810; 0.3974 0.8825 0.3670; 0.3353 0.8530 0.6524; 0.3840 0.8734 0.9118; 0.6500 0.1344 0.1206; 0.6003 0.1172 0.3706; 0.6696 0.1104 0.6100; 0.6040 0.1291 0.8702; 0.5764 0.3910 0.1431; 0.6485 0.3644 0.3809; 0.5858 0.3708 0.6386; 0.6412 0.3802 0.8863; 0.6619 0.6317 0.1250; 0.6150 0.6153 0.3724; 0.6776 0.6131 0.6130; 0.5998 0.6318 0.8759; 0.5692 0.8851 0.1427; 0.6569 0.8684 0.3838; 0.5804 0.8723 0.6396; 0.6349 0.8814 0.8902; 0.8961 0.1573 0.1047; 0.8536 0.1172 0.3575; 0.9186 0.1430 0.5981; 0.8505 0.1237 0.8530; 0.8340 0.4092 0.0989; 0.8947 0.3695 0.3587; 0.8445 0.3853 0.6093; 0.8904 0.3695 0.8621; 0.9171 0.6623 0.0943; 0.8629 0.6193 0.3513; 0.9248 0.6426 0.5960; 0.8486 0.6186 0.8586; 0.8371 0.8947 0.1174; 0.9066 0.8646 0.3704; 0.8438 0.8836 0.6161; 0.8768 0.8661 0.8634"}}, "notes_on_the_results": {"doubts": ["In every method the tetragonal cell has distorted with the cell's own period, and only 11 to 30% of the Hf and Zr that could have eight bonds keep them. That can halve its permittivity."]}, "run_times": ["one phase's search with PET-MAD, and its r²SCAN+rVV10 relaxations in our DFT code, 3 runs (95 atoms): 616 to 722 s each on 4 vCPUs (AMD EPYC).", "one phase's search with PET-MAD, and its r²SCAN+rVV10 relaxations in our DFT code, 3 runs (95 atoms): 904 to 1,061 s each on 8 vCPUs (AMD EPYC).", "one phase's r²SCAN+rVV10 relaxations in our DFT code as a clamped film, with starts and steps from PET-MAD, 3 runs (95 atoms): 389 to 557 s each on 8 vCPUs (AMD EPYC).", "r²SCAN+rVV10 relaxations and responses to fields and strains, for 2 phases, in our DFT code (95 atoms): 2,297 s on 16 vCPUs (AMD EPYC).", "the phases relaxed again in r²SCAN, in our DFT code, with steps from PET-MAD (95 atoms): 258 s on 8 vCPUs (AMD EPYC).", "r²SCAN relaxations and responses to fields and strains, for 2 phases, in our DFT code (95 atoms): 505 s on 16 vCPUs (AMD EPYC).", "the phases relaxed again in PBEsol, in our DFT code, with steps from PET-MAD (95 atoms): 123 s on 8 vCPUs (AMD EPYC).", "PBEsol relaxations and responses to fields and strains, for 2 phases, in our DFT code (95 atoms): 578 s on 16 vCPUs (AMD EPYC).", "the phases relaxed again in LDA, in our DFT code, with steps from PET-MAD (95 atoms): 183 s on 8 vCPUs (AMD EPYC).", "LDA relaxations and responses to fields and strains, for 2 phases, in our DFT code (95 atoms): 485 s on 16 vCPUs (AMD EPYC).", "HSE06 single points in our DFT code, with a search for lower electronic states (95 atoms): 16 s on one H200."]}